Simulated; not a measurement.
{"formula": "Ba2PtO3", "space_group": "Immm", "property": "spin–orbit splittings at the band edges", "method": {"name": "r²SCAN with spin–orbit coupling", "program": "dft", "known_error": "In our tests on 11 semiconductors with no atom heavier than tellurium, r²SCAN's split-off energies were typically 5% under the measured ones (in Carrier and Wei, arXiv:cond-mat/0403409), while its gaps are usually too narrow, and its spin splittings have had only one test against measurement (Sakano et al., arXiv:1205.3005)."}, "notes": ["The bands, and so the gap, were made self-consistent with spin–orbit coupling, with no atom moved.", "The crystal has an inversion, which with time reversal keeps every level twofold, so no band's spins are split.", "Coordinates of k are in the reciprocal axes of the conventional cell."], "caution": "The crystal's structure or ground state is in some doubt; see the notes after the results.", "values": {"r²SCAN_gap_without_the_coupling_eV": 0.38, "r²SCAN_gap_with_the_coupling_eV": 0.4, "valence_top_at": "zone-boundary point k = (0.5, 0.5, 0)", "conduction_bottom_at": "zone-boundary point k = (0, 0, 1)", "valence_spin_splitting_meV": 0, "valence_spin_splitting_coefficient_α_eV_Å": 0, "conduction_spin_splitting_meV": 0, "conduction_spin_splitting_coefficient_α_eV_Å": 0}, "structure": {"cell": {"a": 3.903, "b": 4.079, "c": 13.294}, "sites": [["Ba", "4i", 0, 0, 0.3548], ["Pt", "2a", 0, 0, 0], ["O", "2d", 0.5, 0, 0.5], ["O", "4i", 0, 0, 0.1554]], "relaxed_in": "r²SCAN", "starting_structure": "a calculated one, made by putting other elements into a structure from the Materials Project or the Crystallography Open Database and relaxing it with the learned potential PET-OMat"}, "ground_state": {"method": "r²SCAN", "program": "dft", "energy_above_hull_meV_per_atom": 0, "magnetic_order": "none"}, "notes_on_the_results": {"notes": ["Without the coupling, neither edge is a threefold level that lies clear of the other bands, so no split-off energy is given.", "The remaining notes are on the crystal's structure and ground state.", "In r²SCAN, a gap as narrow as this crystal's is often half the real one, or less."]}, "run_times": {"this_property": ["r²SCAN+SOC single point with band energies (6 atoms, 147 k-points, with a search for the band edges over many further k-points): 7 s on 16 vCPUs (AMD EPYC)."]}}